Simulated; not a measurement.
{"formula": "Rb2KCrF6", "space_group": "Fm-3m", "property": "relaxed structure and formation energy", "method": {"name": "r²SCAN+U (U = 1 eV on Cr)", "program": "dft", "known_error": "On oxides and halides with a U in our tests, it missed measured formation enthalpies by 0.03 eV per atom and volumes by 1% on average. Its competing phases and elements may have used one too. Put on one zero, their energies agreed within 0.13 meV per atom in nine of ten, but about one magnetic run in fifty ended in another state."}, "notes": ["A learned potential took the relaxation's first steps, and DFT finished it. No distortion of lower symmetry was looked for, except any that an order of spins or orbitals brings, so the crystal may be unstable against one.", "The hull is built from a list of measured and predicted phases of these elements, in the same method. Most of those were relaxed by a learned potential and then loosely by DFT, which in a few left the potential's cell as it was.", "The energies of the metals with a U, and of O₂, F₂ and Cl₂, each have a shift that is fitted to measured formation enthalpies.", "In our tests on fluorides of Cr and Co, the method favoured the metal's higher valence by about 0.2 eV per metal atom, which bears on the energy above the hull.", "The formation energy is relative to bcc Rb, bcc K, Cr's fitted energy and F₂'s fitted energy.", "In our tests on five chlorides and bromides, the gap in r²SCAN with a U was up to 1.5 eV too narrow. We have tested no fluoride, whose gap may be several eV too narrow.", "r²SCAN+U can choose the wrong magnetic order, or give one to a crystal that really has none."], "caution": "Some of these results are doubtful; see the notes after them.", "values": {"formation_energy_eV_per_atom": -3.128, "energy_above_hull_meV_per_atom": 0, "band_gap_eV": 4.27, "gap_is_direct": true, "least_direct_gap_eV": 4.27, "density_g_per_cm3": 3.65, "volume_Å3_per_atom": 17.12, "magnetic_order": "ferromagnetic", "kind_of_order_is_decided_in_this_method": false, "net_moment_μB_per_formula_unit": 3.0, "dimensions_of_bonding": 3, "is_polar": false, "nearest_neighbours_Å": {"Cr–F": 1.91, "K–F": 2.49, "Rb–F": 3.13}, "neighbours": {"Rb": "12 F at 3.13 Å [RbF₁₂ cuboctahedron]", "K": "6 F at 2.49 Å [KF₆ octahedron]", "Cr": "6 F at 1.91 Å [CrF₆ octahedron]", "F": "1 Cr at 1.91 Å, 1 K at 2.49 Å and 4 Rb at 3.13 Å"}, "shortest_distances_of_other_pairs_Å": {"Rb–K": 3.82, "Rb–Cr": 3.82}, "lowest_mixture_of_other_formulas": [{"formula": "Rb3CrF6", "space_group": "P2_1/c", "share_of_atoms": 0.667, "formation_energy_eV_per_atom": -3.101, "structure_is_by_analogy": true}, {"formula": "K3CrF6", "space_group": "P2_1/c", "share_of_atoms": 0.333, "formation_energy_eV_per_atom": -3.123, "structure_is_by_analogy": true}], "energy_above_that_mixture_meV_per_atom": -20}, "measured": ["Measured at an unlisted temperature: a = 8.817 Å (Siebert and Hoppe, Zeitschrift für anorganische und allgemeine Chemie 391, 117, 1972; COD 1532268). The relaxed volume is 0.1% smaller. In the measured cell, the relaxed fractional coordinates put every atom within 0.03 Å of its measured place.", "Measured: volume 17.14 Å³/atom (diffraction)."], "structure": {"cell": {"a": 8.814}, "sites": [["Rb", "8c", 0.25, 0.25, 0.25], ["K", "4a", 0, 0, 0], ["Cr", "4b", 0.5, 0.5, 0.5], ["F", "24e", 0.2829, 0, 0]], "relaxed_in": "r²SCAN+U (U = 1 eV on Cr)", "before_relaxation": {"source": "a measured one from the Crystallography Open Database", "space_group": "Fm-3m", "cell": {"a": 8.817}, "sites": [["Rb", "8c", 0.25, 0.25, 0.25], ["K", "4a", 0, 0, 0], ["Cr", "4b", 0.5, 0.5, 0.5], ["F", "24e", 0.28, 0, 0]]}}, "notes_on_the_results": {"notes": ["Another state ties with parallel spins, which are shown by convention.", "The lowest orders that were compared lie within 1 meV per magnetic atom of each other, so in this method the crystal would order only below about 10 K, if at all, unless other pairs of spins couple more strongly.", "Another structure of this formula, one from the Materials Project in space group I4/m, lies 4 meV per atom below the crystal, which counts as a tie, and its volume is about 2% smaller.", "The relaxed crystal is itself among the listed phases, one from the Materials Project, and the Materials Project or the COD lists a sample in its space group.", "The magnetic order is undecided, since the lowest states are too close to rank with confidence.", "Occupations of the d shells' natural orbitals, out of 1 for each spin, with U = 1 eV on Cr: Cr, majority 0.98 × 3, 0.24 × 2 and minority 0.20 × 2, 0.09 × 3.", "The band gap is direct, at X. Both edges of the gap belong to the majority spin."]}, "run_times": {"relaxation_and_ground_state": ["r²SCAN+U single point, 5 runs (spin-polarised): from 6 s (10 atoms, 4×4×4 k-mesh) to 13 s (20 atoms, 32 k-points, light settings) on 4 vCPUs (AMD EPYC), summing to 43 s.", "r²SCAN+U single point (20 atoms, 108 k-points, spin-polarised): 9 s on 16 vCPUs (AMD EPYC).", "r²SCAN+U relaxation (10 atoms, 4×4×4 k-mesh, spin-polarised, 5 steps): 13 s on 4 vCPUs (Intel Xeon).", "r²SCAN+U single point (10 atoms, 4×4×4 k-mesh, light settings): 3 s on 4 vCPUs (AMD EPYC).", "r²SCAN+U single point with band energies, 2 runs (10 atoms, 6×6×6 k-mesh, spin-polarised): 11 s (bands at 17 k-points) and 16 s (bands at 32 k-points) on 4 vCPUs (AMD EPYC).", "Together these used 8.1 vCPU-minutes."]}}